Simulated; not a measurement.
{"series": "Knocking F, kicked with any ligands of its own, off aminated monoclinic HfO₂(001), with 3.8 bridging NH₂ and 3.8 bridging OH per nm², along the normal, after a modification (added HF)", "what_changes": "the coverage, and with it the site", "about": "These values are gathered from the members' own records, and the series may have further members that aren't given here. A pair of members is compared in the methods that have both. The methods disagree on it if two put it in opposite orders, each by more than any stated margin, and it's otherwise too close to tell if one is within that margin. Signs are counted likewise. A percentage is null where the mean size is within the margin. Agreement between methods doesn't show that they're right.", "quantities": [{"quantity": "the least kick that takes it off, in eV", "methods_and_checks": ["Molecular dynamics in r²SCAN in VASP, on few k-points, with each threshold found to within 3%. Where surfaces are compared, each has one site, chosen for its few bonds to the host, and beside a foreign atom if any is. It needn't be the easiest site. A group's atoms all get the same velocity, and the threshold for a recoil of just one of them could be quite different. A sample was searched again in other functionals. Three thresholds in r²SCAN were checked against electron-beam damage. A threshold's largest part is the energy to free an atom, which was checked by 24 elements' cohesive energies, without zero-point or spin–orbit terms. In r²SCAN those are a mean of 0.36 eV (6%) off, and the differences between elements 0.51 eV (25%), of which 94% have the right sign. The three thresholds meet the marks that were set beforehand, and those differences miss theirs, of 20%. Neither check has a surface of this sort, so it's unchecked."], "members": [{"member": "1 in the cell, or 0.9 per nm²: F from atom 82, with 2 bonds to Hf", "note": "Its own record lists doubts.", "r²SCAN": 9.8}, {"member": "6 in the cell, or 5.7 per nm²: F from atom 79, with 1 bond to Hf", "note": "Its own record lists doubts.", "r²SCAN": 8.4}]}, {"quantity": "the frozen removal energy, in eV", "methods_and_checks": ["In VASP, on few k-points. The energy to take the kicked atoms far away with every atom frozen, theirs and the slab's, as single points on the r²SCAN structure. The slab and the free atoms are each neutral, and each the lowest that a few starting spins led to. The other methods start from r²SCAN's electronic states, and only rVV10 has long-range dispersion. Nothing relaxes, so it's more than a desorption energy. It can't be measured."], "members": [{"member": "1 in the cell, or 0.9 per nm²: F from atom 82, with 2 bonds to Hf", "note": "Its own record lists doubts.", "r²SCAN": 7.45, "r²SCAN+rVV10": 7.53, "PBEsol": 7.65, "RPBE": 6.88, "HSE06": 7.19}, {"member": "6 in the cell, or 5.7 per nm²: F from atom 79, with 1 bond to Hf", "note": "Its own record lists doubts.", "r²SCAN": 7.34, "r²SCAN+rVV10": 7.39, "PBEsol": 7.58, "RPBE": 6.88, "HSE06": 7.14}], "agreement": {"margin": 0.1, "all methods": {"on_each_member's_sign": {"agree": 2, "disagree": 0}, "on_each_pair's_order": {"agree": 0, "disagree": 0, "too_close_to_tell": 1}}, "r²SCAN+rVV10 against r²SCAN": {"on_each_member's_sign": {"agree": 2, "disagree": 0}, "on_each_pair's_order": {"agree": 1, "disagree": 0}, "mean_difference": 0.065, "mean_absolute_difference_as_percent_of_the_mean_size": 0.9, "mean_absolute_difference_in_changes_between_members_as_percent_of_their_mean_size": 27.3}, "PBEsol against r²SCAN": {"on_each_member's_sign": {"agree": 2, "disagree": 0}, "on_each_pair's_order": {"agree": 0, "disagree": 0, "too_close_to_tell": 1}, "mean_difference": 0.22, "mean_absolute_difference_as_percent_of_the_mean_size": 3.0, "mean_absolute_difference_in_changes_between_members_as_percent_of_their_mean_size": 36.4}, "RPBE against r²SCAN": {"on_each_member's_sign": {"agree": 2, "disagree": 0}, "on_each_pair's_order": {"agree": 0, "disagree": 0, "too_close_to_tell": 1}, "mean_difference": -0.515, "mean_absolute_difference_as_percent_of_the_mean_size": 7.0, "mean_absolute_difference_in_changes_between_members_as_percent_of_their_mean_size": 100.0}, "HSE06 against r²SCAN": {"on_each_member's_sign": {"agree": 2, "disagree": 0}, "on_each_pair's_order": {"agree": 0, "disagree": 0, "too_close_to_tell": 1}, "mean_difference": -0.23, "mean_absolute_difference_as_percent_of_the_mean_size": 3.1, "mean_absolute_difference_in_changes_between_members_as_percent_of_their_mean_size": 54.5}}}]}